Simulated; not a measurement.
{"step": "Al(CH3)Cl* → AlCl* + CH3*", "face": "Al₃Ta(110)", "about": "Part of a network of reactions for the thermal atomic layer deposition of Al3Ta on itself. The slab was cut from the crystal at rev-vdW-DF2's lattice (a = 3.846, c = 8.550 Å), and is 8.1 Å thick, with its lowest 57% of atoms held and Al outermost. In rev-vdW-DF2 it had the lowest surface energy of 23 endings of 9 low-index faces that aren't polar, each in its smallest cell, at chemical potentials midway between those of the film's equilibria with its two neighbouring solids. In rev-vdW-DF2's tests of this slab with Cl, CO and an adatom, a finer k-mesh than the energies' moved an energy of adsorption by up to 0.01 eV (0.7%), a wider cell (where the site was the same) by 0.01 eV (0.6%), and more held layers by 0.04 eV (2.3%), where the percentages are of those energies' mean size.", "method": "Plane-wave PAW DFT in our DFT code. rev-vdW-DF2 made the structures and vibrations, from starts that learned potentials proposed, and r²SCAN+rVV10, optB88-vdW and RPBE are single points on those structures. optB88-vdW is close kin to rev-vdW-DF2, so their agreement shows little, and RPBE has no dispersion, so it binds large fragments too weakly. A star marks what is adsorbed. Each fragment is alone in its cell on a clean face, where a film that grows is crowded and rough. Energies are electronic, with no zero-point energy unless they say so. The slab is Al66Ta18, with its lowest 48 atoms held, in a cell of 1.40 nm² by 25 Å, with a dipole correction. Its k-mesh is 2×2 shifted for structures and 3×3 for energies, which are extrapolated from a Gaussian smearing of 0.2 eV. Each energy had a search for lower electronic states. rev-vdW-DF2's also tested for a magnet, and the other methods have spin only where it found one. Wavenumbers are with the slab held still, so by the reduced mass the stretch of a bond to one of its atoms is too low, by up to about half where that atom is much the lighter. Reactants and products are each at their lowest found, and apart, from runs that aren't among those timed here. Atoms count as bonded within 1.22 times the sum of their covalent radii plus 0.1 Å, and hollows of different stacking aren't told apart.", "search": "The learned potential PET-MAD began 18 scans and 40 guesses with the bonds half made, and refined the lowest, which it also tried at 24 other places. Another learned potential climbed from 32 copies of the lowest tops. DFT tried 4 of the lowest paths, and a lower one may exist. Moves between sites and conformers are taken to be faster than the step. One calculator jumped between all these structures, which is the likely cause of any warning on its trajectory's energy.", "known_errors": ["Against 15 barriers of small molecules on Ru, Rh, Ir and NiAl, derived from measurements (three are those of functionals that match molecular beams, one of them RPBE), the mean absolute error was 0.41 eV (46% of the mean size) in rev-vdW-DF2, 0.50 (55%) in r²SCAN+rVV10, 0.35 (39%) in optB88-vdW and 0.16 (18%) in RPBE. On average rev-vdW-DF2 put the 7 from the gas 0.56 eV (77%) too low, the 5 splittings on the surface 0.29 eV (31%) too low and the 3 recombinations 0.28 eV (22%) too high. In rev-vdW-DF2, 29 differences between them of over 0.2 eV (0.87 on average) were 58% off, and 86% had the right sign. So rev-vdW-DF2 missed our pass mark (0.2 eV and 25%, with differences under 50% off and 85% right in sign). RPBE met it. Trends between faces are barely tested. No measured case had a halogen, a precursor or a large ligand, or was on Mo or a silicide.", "In all 26 whole reactions that were checked against tabulated enthalpies (of metal halides, carbonyls and RuO₄), all four methods put the way from the gaseous precursor to the film too far uphill, by a mean 1.6 to 1.9 eV a molecule (47% to 57% of the mean size). Their spread doesn't show this error, and how it's shared among the steps is unknown.", "A random 162 steps were searched again on PET-MAD alone, about three times as hard and from another seed. In rev-vdW-DF2 its top was over 0.1 eV lower (about 14% of a typical barrier) in 24, and that much higher in 11. Only 10 of the lower ones were converged saddles that lead to the products, and those were at most 0.5 eV lower.", "As a test of the program alone, VASP made r²SCAN+rVV10 single points on the same structures for 1099 steps of smaller fragments without spin. Its barriers differed from our DFT code's by a mean 0.004 eV (0.6% of their mean size), and by at most 0.03."], "outcome": "The top is a saddle that was converged on DFT's forces, with a negative curvature along its mode. DFT relaxations from its two sides gave the structures before and after it. Those could stop at 0.05 eV/Å, so either may be a shelf and no true minimum.", "top_above_the_reactants_eV": {"rev-vdW-DF2": 0.75, "r²SCAN+rVV10": 0.8, "optB88-vdW": 0.74, "RPBE": 0.64, "range": "0.16 eV, 22% of their mean size (0.06 eV without RPBE)"}, "reaction_energy_eV": {"rev-vdW-DF2": 0.69, "r²SCAN+rVV10": 0.83, "optB88-vdW": 0.66, "RPBE": 0.61, "range": "0.22 eV, 32% of their mean size (0.17 eV without RPBE)", "signs": "agree"}, "rates": {"about": "By transition-state theory, at kT/h over the highest in free energy of the top and the two sides, with no tunnelling, diffusion or count of equivalent paths. Where two fragments meet, a constant is per site, and is to be multiplied by both coverages. The adsorbate's atoms vibrate harmonically on a rigid slab, with imaginary modes and those under 50 cm⁻¹ raised to that, which understates the entropy of what is loosely bound.", "°C": [200, 300, 400], "forward": {"rev-vdW-DF2_zero_point_change_to_the_top_eV": -0.02, "rev-vdW-DF2_prefactor_over_the_top_at_300_°C_per_s": "6.5e+12", "log10_rate_constant_per_s": {"rev-vdW-DF2": [4.9, 6.3, 7.3], "r²SCAN+rVV10": [4.4, 5.9, 6.9], "optB88-vdW": [5.1, 6.5, 7.4], "RPBE": [6.2, 7.3, 8.2], "range": [1.8, 1.4, 1.3], "range_without_RPBE": [0.7, 0.6, 0.5]}}, "backward": {"rev-vdW-DF2_zero_point_change_to_the_top_eV": -0.01, "rev-vdW-DF2_prefactor_over_the_top_at_300_°C_per_s": "3.0e+12", "log10_rate_constant_per_s": {"rev-vdW-DF2": [11.9, 12.0, 12.1], "r²SCAN+rVV10": [12.8, 12.8, 12.7], "optB88-vdW": [11.7, 11.8, 11.9], "RPBE": [12.2, 12.3, 12.3], "range": [1.1, 1.0, 0.8], "range_without_RPBE": [1.1, 1.0, 0.8]}}}, "in_rev-vdW-DF2": {"apart": {"Al(CH3)Cl*": "Al to 4 Al and 1 Ta; Cl to 1 Al", "AlCl*": "Al to 4 Al and 1 Ta", "CH3*": "C to 1 Al"}, "along_the_path": {"before": {"eV_against_the_top_on_the_structures_mesh": -0.77, "parting_Al1–C2_Å": 1.97, "bonded": "Al to 4 Al and 1 Ta; Cl to 1 Al"}, "top": {"eV_against_the_top_on_the_structures_mesh": 0.0, "parting_Al1–C2_Å": 4.07, "bonded": "Al to 3 Al and 1 Ta; C to 1 Al"}, "after": {"eV_against_the_top_on_the_structures_mesh": -0.01, "parting_Al1–C2_Å": 4.49, "bonded": "Al to 5 Al; C to 1 Al"}}, "at_the_top": {"bonds_to_the_slab_Å": {"Al1–Al(s)": [2.61, 2.61, 2.62], "Al1–Ta(s)": [3.07], "C2–Al(s)": [2.0]}, "own_bonds_Å": {"C2–H3": 1.1, "C2–H4": 1.1, "C2–H5": 1.1, "Al1–Cl6": 2.13}, "bader_charge_e": -0.98, "bader_charges_e": {"Al1": 0.54, "C2": -0.69, "H3": -0.01, "H4": -0.0, "H5": -0.01, "Cl6": -0.81}, "work_function_eV": {"clean": 4.01, "with_it": 4.57}, "d_band_centre_of_the_bonded_atoms_when_clean_eV": 0.47, "largest_move_of_a_slab_atom_Å": 0.33, "wavenumbers_cm-1": "35 35 44 64 71 121 148 209 462 499 596 639 1158 1386 1393 2910 2981 3002", "structure_Å": "Al1 0.00 0.00 1.19; C2 3.21 2.23 2.32; H3 2.17 2.37 2.68; H4 3.56 1.27 2.73; H5 3.83 3.04 2.74; Cl6 -0.20 0.05 3.31; Ta(s) 1.92 0.01 -1.20; Al(s) -0.81 0.00 -1.31; Al(s) 0.60 2.23 -0.04; Al(s) 0.62 -2.24 0.00; Al(s) 3.37 2.21 0.32"}}, "doubts": ["Some of these results are doubtful; see the notes after them."], "notes_on_the_results": {"doubts": ["On a rigid slab the saddle has no imaginary mode, so its lowest one is left out of the rates."]}, "run_times": ["a search for a fragment's poses with the learned potential PET-MAD (90 atoms): 545 s on 16 vCPUs (Intel Xeon).", "a search for a step's saddles with the learned potential PET-MAD (90 atoms): 862 s on 16 vCPUs (AMD EPYC).", "rev-vdW-DF2 search for a saddle and its ends in our DFT code, with the learned potential PET-MAD choosing the steps, 2 runs (90 atoms): 926 to 2,162 s each on 16 vCPUs (AMD EPYC, Intel Xeon).", "rev-vdW-DF2 relaxation of a slab in our DFT code (84 atoms): 35 s on 16 vCPUs (AMD EPYC).", "rev-vdW-DF2 single point on a slab in our DFT code, with a search for lower electronic states, 3 runs (84 to 90 atoms): 18 to 240 s each on 16 vCPUs (AMD EPYC).", "r²SCAN+rVV10 single point on a slab in our DFT code, with a search for lower electronic states, 2 runs (84 to 90 atoms): 126 to 455 s each on 16 vCPUs (AMD EPYC, Intel Xeon).", "optB88-vdW single point on a slab in our DFT code, with a search for lower electronic states, 2 runs (84 to 90 atoms): 29 to 51 s each on 16 vCPUs (AMD EPYC).", "RPBE single point on a slab in our DFT code, with a search for lower electronic states, 2 runs (84 to 90 atoms): 28 to 122 s each on 16 vCPUs (AMD EPYC, Intel Xeon).", "searches for saddles and their ends with a learned potential, and not DFT (90 atoms): 12 s on one shared H100.", "rev-vdW-DF2 force constants of an adsorbate by finite differences in our DFT code (90 atoms): 907 s on 16 vCPUs (Intel Xeon)."]}